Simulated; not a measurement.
{"formula": "BeZnGe2As4", "space_group": "I-4", "property": "point defect", "of": {"defect": "O on As's site"}, "method": {"name": "r²SCAN supercell at one k-point, searched from several starting structures in PBEsol, corrected for its size, and set against HSE06's band edges", "program": "VASP 6.6.1, with our DFT code for the band edges and the permittivity, and pydefect 0.10.1 for the correction"}, "notes": ["Charges from +1 to −3 were calculated, in a supercell of 48 atoms whose images lie 10.3 Å apart. There, at one mean-value k-point, away from Γ, VASP relaxed 16 defect structures with PBEsol, and then, with r²SCAN, the best at each charge that the defect held. A relaxation stops, often at its first step in the second functional, once it is predicted to gain under 4 meV more in the first or 8 meV in the second, and that gain is counted. One that runs out of steps may have up to 50 meV left. The size correction (after Kumagai and Oba) uses a static permittivity of 13.4 to 13.7 by axis.", "O₂ is taken as no richer than at 1000 K and 1 bar, and all else is at 0 K."], "caution": "Some of these results are doubtful; see the notes after them.", "structure": {"cell": {"a": 5.53, "c": 11.049}, "sites": [["Be", "2a", 0, 0, 0], ["Zn", "2c", 0, 0.5, 0.25], ["Ge", "2b", 0, 0, 0.5], ["Ge", "2d", 0, 0.5, 0.75], ["As", "8g", 0.2363, 0.2369, 0.12]], "relaxed_in": "r²SCAN", "starting_structure": "a calculated one from the Open Quantum Materials Database"}, "values": {"host_band_gap_eV": 1.3, "stable_charges": [0, -1], "transition_levels": [{"charges": "0/-1", "above_valence_band_eV": 0.4, "below_conduction_band_eV": 0.9}], "formation_energy_with_fermi_level_at_valence_band_top_eV": {"+1": 4.18, "0": 3.97, "-1": 4.37, "-2": 5.73, "-3": 7.17}, "formation_energy_with_fermi_level_in_mid_gap_eV": 3.72, "growth_for_these_energies": {"favours_the_defect": "most", "chemical_potentials_from_elements_at_0_K_eV": {"O": -5.17, "As": -0.07}, "in_equilibrium_with": ["the phases into which the crystal would decompose, in its place", "solid BeGeAs₂ from the Materials Project", "solid GeAs from the Materials Project", "solid BeO from the Materials Project"]}, "unpaired_electrons": {"0": 1, "-1": 0}, "capture_of_a_carrier": {"charge_before": 0, "captures": "electron", "zero_phonon_line_eV": 0.9, "relaxation_energy_eV": 0.43, "mean_phonon_energy_meV": 25, "huang_rhys_factor": 17.2, "classical_barrier_to_nonradiative_capture_eV": 0.13, "emission_peak_if_radiative_eV": 0.47, "emission_width_at_300_K_eV": 0.37}}, "ground_state": {"method": "r²SCAN", "program": "our DFT code", "energy_above_hull_meV_per_atom": 9, "magnetic_order": "none"}, "notes_on_the_results": {"notes": ["Aligned by the mean electrostatic potential, HSE06's valence-band top lies 0.19 eV below r²SCAN's, and its conduction-band bottom 0.20 eV above r²SCAN's, whose gap is 0.91 eV with the supercell's settings. Unless it is said below, a deep level stays put while those edges move, so its depth changes by that edge's shift.", "No positive state was found to be stable in the gap (though the crossing (+1/0) lies only 0.21 eV inside the valence band).", "At a charge of 0, with one unpaired electron and 42% of the atoms' spin on one Ge, it has 1 Be at 1.60 Å, 1 Ge at 1.90 Å and 1 Zn at 2.17 Å, where As had 1 Be at 2.28 Å, 1 Zn at 2.43 Å and 2 Ge at 2.44 Å (of which 1 Ge is now 3.07 Å away), and lies 0.6 Å off the site. At a charge of −1, it has 1 Be at 1.58 Å, 1 Ge at 1.90 Å and 1 Zn at 2.11 Å, where As had 1 Be at 2.28 Å, 1 Zn at 2.43 Å and 2 Ge at 2.44 Å (of which 1 Ge is now 2.99 Å away), and lies 0.8 Å off the site.", "At a charge of −3 it or the atoms near it can rearrange, but the best such structure that was found misses being stable by 0.20 eV where it comes nearest: it has 1 Be at 1.50 Å, 1 Zn at 1.96 Å and 1 Ge at 2.17 Å, where As had 1 Be at 2.28 Å, 1 Zn at 2.43 Å and 2 Ge at 2.44 Å (of which 1 Ge is now 3.06 Å away), and lies 1.0 Å off the site.", "These energies put the crystal 9 meV per atom above its competing phases of other formulas, which is within the functional's error, so it is taken as level with them, which narrows the chemical potentials' range or fixes them.", "At a charge of 0 the defect can capture an electron from the conduction-band bottom, which frees 0.90 eV. The atoms then move, by 3.9 amu^½ Å in mass-weighted distance, and give 0.43 eV to phonons, so the emission peaks at 0.47 eV. Of that relaxation, 0.03 eV is the correction for the cell's size, mostly for the ions' polarisation beyond it. The motion and its forces are only those within the cell. By the forces that set off that motion, the phonons' mean energy is 25 meV, and so the Huang–Rhys factor is 17. That makes the band 0.25 eV wide at half its height in the cold, and 0.37 eV at 300 K. The two states' parabolas cross 0.13 eV up, which is the classical barrier to capture without light. Any error in HSE06's gap passes into these energies. Stiff modes rule the phonons' mean energy, so the Huang–Rhys factor is a lower bound. In our tests in GaN, this method's emission peaks were 0.15 to 0.9 eV too low.", "The size correction reaches 1.6 eV, so the energy at a charge of −3 is less sure. Only the nearest neighbours are listed, so longer bonds may be left out.", "The remaining notes are on the crystal's structure and ground state.", "At its size, the gap in r²SCAN is typically 20 to 40% too narrow, by our tests, and can be under half the real one."], "on_the_method": {"known_error": "Twenty donors' levels were 0.15 eV from measured ones on average, but the seven deeper than 0.1 eV were 0.4 off and the worst 1.4; formation energies were 0.5 eV off for Schottky and Frenkel pairs, nearly all in halides, and a like calculation of neutral oxygen vacancies was 0.8 eV off."}}, "run_times": {"this_property": ["Our DFT code, r²SCAN single point (8 atoms, 4×4×4 k-mesh): 8 s on 4 vCPUs (AMD EPYC).", "Our DFT code, HSE06 single point with band energies (8 atoms, 5×5×5 k-mesh, bands at 3 k-points): 98 s on 16 vCPUs (AMD EPYC).", "Our DFT code, r²SCAN single point with band energies (8 atoms, 128 k-points, bands at 4 k-points): 11 s on 4 vCPUs (AMD EPYC).", "Our DFT code, r²SCAN DFPT Γ-point phonons, permittivity and Born charges with their ground state (8 atoms, 128 k-points, 432-point k-mesh for the density and further k-points of its own for the field's response): 2.1 min on 16 vCPUs (AMD EPYC).", "pydefect, finite-size charge corrections, 19 runs: 2 to 3 s each on 4 vCPUs (AMD EPYC), summing to 45 s.", "Its runs, timed or not, include those on the perfect crystal, and any on an element, but not those behind its hull of competing phases."]}}